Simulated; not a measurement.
{"formula": "AgPuBr5", "space_group": "C2/c", "property": "magnetic ground state among collinear orders", "method": {"name": "r²SCAN+rVV10", "program": "dft", "known_error": "On compounds of Ce, Yb and the actinides in our tests, it told rightly whether a magnet has a net moment or is an antiferromagnet in 29 of 41, and gave moments to 30 of 43 that have no magnetic order."}, "notes": ["The moments are spins alone, and a site's is that within a sphere whose radius is about 0.4 of its atom's shortest bond.", "A label such as Br1 counts that element's sites, in the structure's order.", "The values with spin–orbit coupling rest on a further run, with no atom moved and the spins started along c. All the others leave it out. A small change in an actinide's spin doesn't show that the coupling matters little.", "A partly filled 5f shell has several states in r²SCAN, and a calculation can end in one that is up to 0.1 eV per atom above the lowest, with another gap and another ranking of the magnetic orders.", "The moments on plutonium are the spins alone, without the orbital moment, which opposes the spin and is usually as large or larger. The real moments on plutonium, and their order, may be quite different, or they may vanish. With five 5f electrons plutonium's real moment is about 1 μB at most, and with six it is zero, so a larger spin here doesn't mean a larger real moment.", "r²SCAN puts the filled 5f levels of plutonium too high and the empty ones too low, so the real gap may be much wider than r²SCAN's, as it was by 1.5 to 2 eV in our tests of three dioxides."], "caution": "Some of these results are doubtful; see the notes after them.", "values": {"magnetic_order": "ferromagnetic", "kind_of_order_is_decided_in_this_method": false, "net_moment_μB_per_formula_unit": 4.0, "magnetisation_T": 0.2, "site_moments_μB": {"Pu": 4.09, "Br1": -0.04, "Br2": -0.07, "Br3": -0.05}, "with_spin_orbit": {"sizes_of_spin_moments_μB": {"Pu": 3.87}, "net_spin_moment_μB_per_formula_unit": 3.88}, "without_it_on_the_same_k_points": {"sizes_of_spin_moments_μB": {"Pu": 4.09}, "net_spin_moment_μB_per_formula_unit": 4.0}, "list_of_orders": [{"order": "parallel spins", "energy_meV_per_magnetic_atom": 0}, {"order": "spins opposed in none of the Pu–Pu pairs at 5.66 Å and half at 6.94 Å", "energy_meV_per_magnetic_atom": 0.5}, {"order": "spins opposed in none of the Pu–Pu pairs at 5.66 Å and all at 6.94 Å", "energy_meV_per_magnetic_atom": 0.9}, {"order": "spins opposed in half of the Pu–Pu pairs at 5.66 Å and 1/4 at 6.94 Å", "energy_meV_per_magnetic_atom": 2.8}, {"order": "spins opposed in all of the Pu–Pu pairs at 5.66 Å and none at 6.94 Å", "energy_meV_per_magnetic_atom": 5.7}]}, "structure": {"cell": {"a": 10.609, "b": 8.957, "c": 10.717, "beta": 115.86}, "sites": [["Ag", "4e", 0, 0.0902, 0.25], ["Pu", "4c", 0.25, 0.25, 0], ["Br", "4e", 0, 0.7085, 0.25], ["Br", "8f", 0.1051, 0.3258, 0.1445], ["Br", "8f", 0.1857, 0.0465, 0.5057]], "relaxed_in": "r²SCAN+rVV10", "starting_structure": "a calculated one from the Alexandria database"}, "ground_state": {"method": "r²SCAN+rVV10", "program": "dft", "energy_above_hull_meV_per_atom": 62}, "notes_on_the_results": {"notes": ["By their coarse meshes of k-points, the list's energies can be several meV off.", "The crystal's relaxation moved far from the starting structure.", "The magnetic order is undecided, since the lowest states are too close to rank with confidence. One of them has opposed spins and no net moment, and the values are for another. The pairs that Br bridges at over 140° are Pu–Br–Pu at 5.66 Å (165°).", "This is the lowest state found from 15 collinear starts. The list's distances and energies, per Pu, are from rougher runs with fewer k-points, on the structure relaxed from parallel spins. With the full k-points, and relaxed only where that promised a gain, the best other state lies 0.9 meV per Pu higher. The gap depends on the order: in r²SCAN+rVV10 and on the same k-points, another state, with opposed spins and no net moment, has a gap that is 0.07 eV wider. The list leaves out further states, from +2.8 up."]}}